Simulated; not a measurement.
{"formula": "ZnSe", "space_group": "Fm-3m", "property": "surface energy and work function", "of": {"face": "(2 1 0)", "termination": "ZnSe, with ZnSe at 1.19 Å beneath it as cut"}, "method": {"name": "r²SCAN on a slab", "program": "dft", "known_error": "In our r²SCAN tests, work functions were 0.2 eV too low on average and up to 0.7 (37 faces of 16 crystals), and five elements' mean surface energies within 21% of measurement; compounds' are untested."}, "notes": ["The surface stress is rough: in our test on one face of a metal, it went from 0.8 to 1.9 N/m with the mesh and the thickness.", "The cut breaks 19.0 Zn–Se (2.66 Å) bonds per nm², for the two new faces together.", "The slab is bare and stoichiometric. A learned potential (PET-OMat) chose its cut and starting positions, from which r²SCAN relaxed it, with its middle held. A reconstruction may have been missed, and no other thickness was tried."], "caution": "Some of these results are doubtful; see the notes after them.", "values": {"surface_energy_J_per_m2": 0.3, "work_function_eV": 5.27, "tensile_surface_stress_averaged_over_directions_N_per_m": 0.3, "outer_atoms_move_out_from_slab_middle_A": {"Zn": -0.26, "Se": 0.2}}, "measured": ["Measured on ZnSe (F-43m): surface energy 0.6 J/m² ((110) face, fracture energy, fracture experiments).", "Measured on ZnSe (F-43m): work function 4.84 eV."], "structure": {"cell": {"a": 5.316}, "sites": [["Zn", "4a", 0, 0, 0], ["Se", "4b", 0.5, 0.5, 0.5]], "relaxed_in": "r²SCAN", "starting_structure": "a calculated one from the Materials Cloud three-dimensional crystals database, as copied in the data set Massive Atomic Diversity", "slab": {"atoms": 26, "thickness_A": 15.5, "surface_cell": {"a": 5.32, "b": 6.51, "gamma": 114.1}}}, "ground_state": {"method": "r²SCAN", "program": "dft", "energy_above_hull_meV_per_atom": 319, "magnetic_order": "none"}, "notes_on_the_results": {"notes": ["The atoms of so soft a crystal can stay where the learned potential left them, with forces under the limit, so the outer atoms' moves are unsure.", "The remaining notes are on the crystal's structure and ground state.", "The crystal lies 319 meV per atom above another structure of this formula, a measured one (COD 9008857) in space group F-43m."]}, "run_times": {"this_property": ["The learned potential PET-OMat, first guess at the structure, which DFT may not use (2 atoms): 9 s on 4 vCPUs (Intel Xeon).", "The learned potential PET-OMat, screening and relaxations of candidate slabs, 4 runs (at most 112 atoms): from 28 s to 2.0 min (both of those: 1 face) on 16 vCPUs, summing to 4.8 min.", "r²SCAN relaxation in a fixed cell, 5 runs (cell with vacuum): from 10 s (12 atoms, 100 k-points, 4 steps) to 95 s (52 atoms, 28 k-points, 5 steps) on 16 vCPUs (AMD EPYC), summing to 3.1 min.", "r²SCAN single point, 5 runs: from 8 s (2 atoms, 6,655 k-points) to 53 s (4 atoms, 3,080 k-points) on 4 vCPUs (AMD EPYC), summing to 2.0 min.", "r²SCAN single point, 5 runs: from 25 s (4 atoms, 3,025 k-points) to 75 s (52 atoms, 55 k-points, cell with vacuum) on 16 vCPUs (AMD EPYC), summing to 3.5 min.", "Together these used 3.2 vCPU-hours.", "These runs were for 5 cuts of its faces together."]}}